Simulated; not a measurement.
{"formula": "C20H12N2O4Pb", "space_group": "P-1", "property": "refractive index and optical absorption", "method": {"name": "r²SCAN+rVV10 by independent particles, moved to HSE06's gap, without excitons, local fields, phonons or spin–orbit coupling", "program": "dft", "known_error": "In our tests on 54 crystals with direct gaps over 1.2 eV, it missed the refractive index measured below the gap by 3% on average, while Abbe numbers were about a quarter too high, and absorption near the edge was often only half the measured."}, "notes": ["Local fields would lower the index and the absorption most for light polarised perpendicular to its chains. If p, d or f levels of Pb form a band edge, spin–orbit coupling mixes them, which can brighten a weak or forbidden transition, though not one that parity forbids, and can shrink the spread between polarisations.", "The onsets share the error of HSE06's gap. In our tests on 150 semiconductors to which it gave 1 to 4 eV, HSE06 missed the measured gap by 0.3 eV on average, and was up to about 1 eV too narrow in ionic ones.", "Coordinates of k are in the reciprocal axes of the conventional cell.", "The remaining notes are on the crystal's structure and ground state.", "The gap in r²SCAN+rVV10 is typically 20 to 30% too narrow, by our tests."], "caution": "Some of these results are doubtful; see the notes after them.", "structure": {"cell": {"a": 7.437, "b": 9.813, "c": 13.014, "alpha": 67.5, "beta": 82.45, "gamma": 71.07}, "sites": [["N", "2i", 0.0514, 0.2488, 0.201], ["N", "2i", 0.1966, 0.854, 0.8683], ["H", "2i", 0.0713, 0.2875, 0.7844], ["H", "2i", 0.0621, 0.4755, 0.5714], ["H", "2i", 0.1461, 0.2409, 0.5224], ["H", "2i", 0.1602, 0.2873, 0.3202], ["H", "2i", 0.1926, 0.8261, 0.174], ["H", "2i", 0.2903, 0.3856, 0.8465], ["H", "2i", 0.4121, 0.9524, 0.8389], ["H", "2i", 0.4249, 0.9305, 0.0363], ["H", "2i", 0.4006, 0.4373, -0.008], ["H", "2i", 0.3886, 0.4123, 0.1933], ["H", "2i", 0.3666, 0.6359, 0.3313], ["H", "2i", 0.4836, 0.0694, 0.5452], ["Pb", "2i", 0.1588, 0.8879, 0.6551], ["C", "2i", 0.0682, 0.2826, 0.8693], ["C", "2i", 0.0733, 0.7928, 0.9427], ["C", "2i", 0.0557, 0.2614, 0.0936], ["C", "2i", 0.0666, 0.7802, 0.0551], ["C", "2i", 0.1887, 0.3354, 0.9032], ["C", "2i", 0.1835, 0.3278, 0.0152], ["C", "2i", 0.1689, 0.3013, 0.2333], ["C", "2i", 0.1964, 0.8317, 0.0887], ["C", "2i", 0.2061, 0.3988, 0.5804], ["C", "2i", 0.2223, 0.8992, 0.3749], ["C", "2i", 0.2543, 0.2673, 0.5536], ["C", "2i", 0.2873, 0.5807, 0.6448], ["C", "2i", 0.3162, 0.9027, 0.9019], ["C", "2i", 0.3224, 0.8918, 0.012], ["C", "2i", 0.3036, 0.3847, 0.0518], ["C", "2i", 0.2969, 0.3718, 0.1611], ["C", "2i", 0.3422, 0.4348, 0.6211], ["C", "2i", 0.422, 0.795, 0.3908], ["C", "2i", 0.4412, 0.1719, 0.5666], ["C", "2i", 0.4727, 0.6638, 0.3626], ["O", "2i", 0.1397, 0.6864, 0.5965], ["O", "2i", 0.1136, 0.8871, 0.3149], ["O", "2i", 0.1697, 0.9997, 0.4211], ["O", "2i", 0.3857, 0.5935, 0.7101]], "relaxed_in": "r²SCAN+rVV10", "starting_structure": "a measured one from the Crystallography Open Database"}, "values": {"refractive_index_at_long_wavelengths": 1.87, "electronic_permittivity": 3.49, "refractive_index_at_589_nm": 1.94, "refractive_index_at_589_nm_by_polarisation": {"at 47° from b": 1.74, "at 43° from c": 1.89, "at 38° from a": 2.16}, "birefringence_at_long_wavelengths": 0.356, "birefringence_at_589_nm": 0.417, "abbe_number": 17, "onset_of_direct_absorption_at_1_per_μm_eV": 3.94, "onset_above_band_gap_eV": 0.52, "onset_of_direct_absorption_at_10_per_μm_eV": 4.11, "direct_absorption_at_589_nm_per_μm": 0, "efficiency_of_an_ideal_solar_cell_0.5_μm_thick_by_direct_absorption_percent": 0.4}, "ground_state": {"method": "r²SCAN+rVV10", "program": "dft", "energy_above_hull_meV_per_atom": 181, "magnetic_order": "none"}, "notes_on_the_results": {"notes": ["Every transition is moved up by 0.95 eV, which makes the least direct gap 3.41 eV, as in HSE06. That is also its band gap.", "The transition across r²SCAN+rVV10's least direct gap, at the zone-boundary point k = (0, 0.5, 0.5), is forbidden or nearly so: its Kane energy 2|p|²/m is under 0.01 eV. The first transition at that point whose mean Kane energy is 1 eV or more lies 1.22 eV higher.", "Direct absorption that is under 1 per μm, but can still matter in a thick piece, begins at the least direct gap of 3.41 eV.", "Some polarisation reaches 1 per μm at 3.64 eV, but from 3.68 to 3.92 eV none does, and only at 4.27 eV do they all. The first polarisation lies at 43° from a and the last at 49° from b, 43° apart. In between, the strongest absorption falls back to 0.62 per μm, at 3.91 eV.", "Up to 10 eV, the mean ε₂, smoothed by 0.1 eV, has peaks of 4.8 at 4.8 eV, 4.3 at 5.7 eV and 2.7 at 8.1 eV.", "A weaker band lies below the main absorption, and the onset at 1 per μm may be either's."]}, "run_times": {"this_property": ["HSE06 single point with band energies (78 atoms, 12 k-points, bands at 6 k-points): 35 s on 32 vCPUs (AMD EPYC).", "r²SCAN+rVV10 single point with independent-particle optics (78 atoms, 24 k-points, 12-point k-mesh for the optics, 335 bands, k·p interpolation between the k-points): 75 s on 16 vCPUs (AMD EPYC).", "r²SCAN+rVV10 single point with independent-particle optics (78 atoms, 24 k-points, 1 k-point for the optics, 102 empty bands): 39 s on 16 vCPUs (AMD EPYC).", "Together these used 49 vCPU-minutes."]}}